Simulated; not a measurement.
{"formula": "Mg2CdAs2", "space_group": "P3m1", "property": "band gap", "method": {"name": "HSE06, without phonons or spin–orbit coupling, but for the values that name the coupling", "program": "dft", "known_error": "In our tests on 27 semiconductors to which it gave under 1 eV, HSE06 missed the measured gap by 0.2 eV on average."}, "notes": ["HSE06's band edges were sought on its k-mesh, at points where the ground state's bands lie at or near their edges, and where its own levels pointed to a narrower gap. So a place that symmetry doesn't fix is usually taken from those bands, and is only rough.", "In our tests on 16 gaps under 4 eV, HSE06 with the coupling was 0.2 eV narrower than measured on average, and it can be 1 eV narrower in an ionic crystal.", "Coordinates of k are in the reciprocal axes of the conventional cell."], "structure": {"cell": {"a": 4.278, "c": 6.853}, "sites": [["Mg", "1a", 0, 0, 0], ["Mg", "1b", "1/3", "2/3", 0.3597], ["Cd", "1c", "2/3", "1/3", 0.7316], ["As", "1a", 0, 0, 0.5844], ["As", "1c", "2/3", "1/3", 0.1367]], "relaxed_in": "r²SCAN", "starting_structure": "a calculated one, made by putting other elements into a structure from the Materials Project or the Crystallography Open Database and relaxing it with the learned potential PET-OMat"}, "values": {"band_gap_eV": 0.97, "gap_type": "indirect, but nearly direct", "valence_top_at": "near k = (0.04, 0, 0)", "conduction_bottom_at": "Γ", "least_direct_gap_eV": 0.99, "least_direct_gap_at": "Γ", "band_gap_with_spin_orbit_eV": 0.9}, "ground_state": {"method": "r²SCAN", "program": "dft", "energy_above_hull_meV_per_atom": 34, "band_gap_eV": 0.88, "magnetic_order": "none"}, "notes_on_the_results": {"notes": ["At their nearest, the two edges' k-points lie 0.06 Å⁻¹ apart.", "The gap with spin–orbit coupling is HSE06's, less the 0.07 eV that the coupling takes from the gap in r²SCAN on this structure."]}, "run_times": {"this_property": ["HSE06 single point with band energies (5 atoms, 196 k-points, bands at 5 k-points): 45 s on 16 vCPUs (AMD EPYC).", "r²SCAN+SOC single point with band energies (5 atoms, 196 k-points, with a search for the band edges over many further k-points): 17 s on 16 vCPUs (Intel Xeon).", "Together these used 17 vCPU-minutes.", "Of these, the runs added for a study of the band edges with spin–orbit coupling (methods run: r²SCAN+SOC) used 4.5 vCPU-minutes.", "A calculation may also rest on runs that weren't added for it."]}}